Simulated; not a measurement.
{"formula": "CuIn3P2Te2", "space_group": "P-4m2", "property": "point defect", "of": {"defect": "P vacancy"}, "method": {"name": "r²SCAN+rVV10 supercell at one k-point, searched from several starting structures in PBEsol, corrected for its size, and set against HSE06's band edges", "program": "VASP 6.6.1, with our DFT code for the band edges and the permittivity, and pydefect 0.10.1 for the correction", "known_error": "Seven anion vacancies' levels were 0.6 eV from measured ones on average; formation energies were 0.5 eV off for Schottky and Frenkel pairs, nearly all in halides, and a like calculation of neutral oxygen vacancies was 0.8 eV off."}, "notes": ["The remaining notes are on the crystal's structure and ground state.", "The ground state's two gaps alone don't show whether spin–orbit coupling has inverted the bands.", "r²SCAN+rVV10 puts Cu's and Ag's filled d levels too high, so such a compound's gap is typically 0.6 to 1.1 eV too narrow, and can close.", "With spin–orbit coupling a gap in r²SCAN+rVV10 is usually too narrow, unless the bands are inverted, so it needn't be nearer the real one than the gap without."], "caution": "Some of these results are doubtful; see the notes after them.", "values": {"host_band_gap_eV": 0.8, "stable_charges": null, "transition_levels": [{"charges": "0/-1", "above_valence_band_eV": null, "below_conduction_band_eV": null}], "formation_energy_with_fermi_level_at_valence_band_top_eV": {"0": null, "-1": 2.75, "-2": 3.9, "-3": 5.12}, "formation_energy_with_fermi_level_in_mid_gap_eV": null, "growth_for_these_energies": {"favours_the_defect": "most", "chemical_potentials_from_elements_at_0_K_eV": {"P": -0.22}, "in_equilibrium_with": ["the phases into which the crystal would decompose, in its place", "solid Cu₂P from Alexandria", "solid InP from the Materials Project", "solid InTe (structure by analogy)", "solid CuIn₅Te₈ from the Materials Project"]}}, "structure": {"cell": {"a": 4.262, "c": 12.137}, "sites": [["Cu", "1a", 0, 0, 0], ["In", "1d", 0, 0, 0.5], ["In", "2f", 0.5, 0.5, 0.2639], ["P", "2g", 0, 0.5, 0.3817], ["Te", "2g", 0, 0.5, 0.8845]], "relaxed_in": "r²SCAN+rVV10", "starting_structure": "a calculated one, made by putting other elements into a structure from the Materials Project or the Crystallography Open Database and relaxing it with the learned potential PET-OMat"}, "ground_state": {"method": "r²SCAN+rVV10", "program": "our DFT code", "energy_above_hull_meV_per_atom": 12, "magnetic_order": "none"}, "notes_on_the_results": {"notes": ["Charges from +3 to −3 were calculated, in a supercell of 48 atoms whose images lie 9.5 Å apart. There, at one mean-value k-point, away from Γ, VASP relaxed 18 defect structures with PBEsol, and then, with r²SCAN+rVV10, the best at each charge that the defect held. A relaxation stops, often at its first step in the second functional, once it is predicted to gain under 4 meV more in the first or 8 meV in the second, and that gain is counted. One that runs out of steps may have up to 50 meV left. The size correction (after Kumagai and Oba) uses a static permittivity of 12.0 to 12.2 by axis, from our DFT code's perturbation theory with r²SCAN. That functional gives this crystal a direct gap of only 0.32 eV, so the permittivity is a rough one, from a coarse k-mesh that avoids the points of high symmetry.", "Aligned by the mean electrostatic potential, HSE06's valence-band top lies 0.38 eV below r²SCAN+rVV10's, and its conduction-band bottom 0.11 eV above r²SCAN+rVV10's, whose gap is 0.31 eV with the supercell's settings. These values leave out spin–orbit coupling, which narrows the ground state's gap by 0.12 eV. Unless it is said below, a deep level stays put while those edges move, so its depth changes by that edge's shift.", "It isn't known whether the defect can turn positive.", "At a charge of −1, its 4 nearest In (at first 2.57 Å away) move about 0.35 Å inwards.", "At a charge of +1 it or the atoms near it can rearrange, but the best such structure that was found seems to miss being stable by 0.15 eV (which isn't settled) where it comes nearest: its 4 nearest In (at first 2.57 Å away) move by up to 0.3 Å outwards and 0.4 Å inwards.", "These energies put the crystal 12 meV per atom above its competing phases of other formulas, which is within the functional's error, so it is taken as level with them, which narrows the chemical potentials' range or fixes them.", "This method gives each carrier all of its band edge's move from r²SCAN to HSE06, or none of it, though a carrier may really take a part. Carriers in a wide orbital are given all of it, which raises the calculated state by 0.8 eV at a charge of +1, and may be too much. So the energy at a charge of +1 turns on that, and isn't settled. That leaves the list of stable charges and the level (0/−1) unsettled.", "The charge +1 would be stable if its energy weren't taken to move with the valence-band top from r²SCAN to HSE06. In our runs HSE06 gave about two thirds of such defects a positive charge, so any level near that band may be wrong, and +1 may be stable. The hole at a charge of 0 may then be deep, so that charge's energy and levels aren't settled. That charge may be the lowest in mid-gap, so the energy there isn't settled. With the Fermi level at the valence-band top, Te on P's site and a distant vacancy of Te together seem to cost less, so there this vacancy may turn into such a pair.", "The size correction reaches 1.5 eV, so the energy at a charge of −3 is less sure.", "Separate calculations, on this crystal or similar ones, suggest that, at a charge of +1 or 0, the vacancy may have a lower structure than this search found, in which an atom of another element has left its own site for the empty one. So the values that this is estimated to change most aren't given, and others may be off by some tenths of an eV. The other values and notes are for the structures that were found, which may persist behind a barrier that wasn't calculated."]}, "run_times": {"this_property": ["Our DFT code, r²SCAN single point, 2 runs (8 atoms): 10 s (50 k-points) and 14 s (243 k-points) on 4 vCPUs (AMD EPYC).", "Our DFT code, r²SCAN single point with band energies, 4 runs (8 atoms): from 10 s (147 k-points, bands at 4 k-points) to 25 s (100 k-points, bands at 78 k-points) on 4 vCPUs (AMD EPYC), summing to 58 s.", "Our DFT code, HSE06 single point with band energies (8 atoms, 147 k-points, bands at 3 k-points): 2.2 min on 16 vCPUs (AMD EPYC).", "Our DFT code, HSE06 single point (8 atoms, 147 k-points): 69 s on 16 vCPUs (AMD EPYC).", "Our DFT code, r²SCAN DFPT permittivity and Born charges with their ground state (8 atoms, 36 k-points): 4.1 min on 4 vCPUs (AMD EPYC).", "Our DFT code, r²SCAN DFPT Γ-point phonons with their ground state (8 atoms, 36 k-points): 12 min on 4 vCPUs (AMD EPYC).", "pydefect, finite-size charge corrections, 19 runs: 2 s each on 4 vCPUs (Intel Xeon), summing to 38 s.", "Its runs, timed or not, include those on the perfect crystal, and any on an element, but not those behind its hull of competing phases."]}}